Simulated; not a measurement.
{"formula": "YPd2F8", "space_group": "C2/m", "property": "orbital make-up of the electronic states", "method": {"name": "r²SCAN, with Löwdin's projections of the states", "program": "our DFT code", "known_error": "In our tests on 61 crystals, our DFT code and VASP agreed within 0.05 eV on a centre and 1 point on a share nine times in ten, but another choice of orbitals often changes a share by 10 to 60% of itself, and typically moves a centre by 0.1 eV, or by 0.3 for an early metal's d and 0.7 for a metal's p."}, "notes": ["Our DFT code projects the states on free atoms' orbitals, made orthogonal by Löwdin's method, and our own script averages over energy, so counts and shares are approximate.", "A shell's centre is the mean energy of the middle 80% of its filled states, over all its element's atoms, and its marks are the means around their 10% and 90% points. Its count includes its share of the bonds, so a formally empty shell has one too.", "What a shell has below the lowest energy that is counted, as in the 2s bands of N, O and F, is left out, so its count can be short.", "Energies are from the Fermi level, and states are counted down to −12 eV. A shell may have gaps between its marks, so its centre is a mean and needn't be a level. Weight in a distant band can pull a mark far out, and the centre too.", "Densities of states are of both spins, and are converged to about 5%, except beside narrow peaks and in dips. Those at the Fermi level are averaged over about 0.1 eV, so beside a steep edge they take in its tail.", "The rest of the states lies in shells that aren't named, such as most elements' outer s, or in no orbital, as between the atoms. Most metals' empty p shells aren't projected on, so their neighbours' counts and shares take in part of that weight.", "The d shell of Y is wide enough to take in part of the neighbours' states, so its weight in the filled states and at the Fermi level can be too high.", "The remaining notes are on the crystal's structure and ground state.", "Without a U, r²SCAN can turn an insulating oxide or halide with moments into a metal.", "r²SCAN can give a metal moments that are too large, or that the real one lacks, and can choose the wrong order."], "structure": {"cell": {"a": 9.282, "b": 7.097, "c": 4.913, "beta": 99.37}, "sites": [["Y", "2a", 0, 0, 0], ["Pd", "4i", 0.3792, 0, 0.738], ["F", "4i", 0.1666, 0, 0.7388], ["F", "4i", 0.4099, 0, 0.2527], ["F", "8j", 0.1188, 0.2224, 0.2506]], "relaxed_in": "r²SCAN", "starting_structure": "a calculated one from the Alexandria database"}, "values": {"filled_shells": {"Y 4d": {"electrons_per_atom": 0.9, "centre_eV": -5.26, "lower_mark_eV": -6.9, "upper_mark_eV": -2.8}, "Pd 4d": {"electrons_per_atom": 8.1, "centre_eV": -2.64, "lower_mark_eV": -6.3, "upper_mark_eV": -1.0}, "F 2p": {"electrons_per_atom": 5.6, "centre_eV": -4.67, "lower_mark_eV": -6.4, "upper_mark_eV": -2.7}}, "states_at_the_fermi_level_per_eV_per_atom": 0.11, "mean_states_per_eV_per_atom_in_ranges_from_the_fermi_level": {"−1.5 to 0 eV": 0.52, "−0.3 to 0 eV": 0.11, "0 to 0.3 eV": 0.12, "0 to 1.5 eV": 0.3}, "shares_at_the_fermi_level_percent": {"Pd 4d": 72, "F 2p": 23, "the rest": 6}, "states_at_the_fermi_level_per_eV_per_atom_of_its_element": {"Y 4d": 0.004, "Pd 4d": 0.42, "F 2p": 0.033}}, "ground_state": {"method": "r²SCAN", "program": "our DFT code", "energy_above_hull_meV_per_atom": 111, "magnetic_order": "antiferromagnetic"}, "notes_on_the_results": {"notes": ["Within 1.5 eV of the Fermi level the density of states, per eV and atom and averaged over about 0.1 eV, is highest (2.48) at −1.40 eV. It stays above half of that from −1.68 to −1.27 eV, which reaches beyond those 1.5 eV. Unaveraged, it is under 0.002, as in a gap or a very light band, from about +0.52 to +0.92 eV.", "The remaining notes are on the crystal's structure and ground state.", "The ground state's Fermi level lies about 0.5 eV below a gap of about 0.4 eV, with 1 hole between them for every 11 atoms."]}, "run_times": {"this_property": ["Our DFT code, r²SCAN single point with density of states (11 atoms, 392 k-points, 2,016-point k-mesh for the density of states, spin-polarised): 2.5 min on 16 vCPUs (AMD EPYC)."]}}